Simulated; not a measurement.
{"material": "amorphous Zn₄₆In₂₀Ga₁₇Si₁₇ oxide", "nominal_atomic_percent": {"Ga": 7.22, "In": 8.49, "O": 57.54, "Si": 7.22, "Zn": 19.53}, "how_its_cells_were_made": "The learned potential PET-MAD-S 1.6 cooled 6 melts of about 102 atoms (starting temperature 2900 to 3500 K) at 63 to 77 K/ps, with its pressure corrected to DFT's, to 45% of their starting temperature, and then to 300 K in a few ps. VASP, in r²SCAN+rVV10 without spin, then relaxed each glass's atoms and volume at 0 K. Springs kept the hot anions from pairing. So fast a quench leaves more disorder than a real glass has, and the composition may really crystallise or unmix.", "cell": "Number 2 of 6. One cell's values scatter about the glass's.", "atoms_in_the_cell": {"Ga": 8, "In": 8, "O": 57, "Si": 7, "Zn": 19}, "structure": {"method": "A learned potential's quench, last relaxed in r²SCAN+rVV10 by our DFT code.", "cubic_cell_side_angstrom": 10.734, "positions_angstrom": {"Ga": [[6.13, 3.76, 3.67], [4.48, 10.08, 4.41], [1.55, 2.15, 8.4], [9.32, 8.7, 9.13], [3.9, 7.59, 8.26], [3.68, 6.69, 0.53], [0.65, 7.65, 0.58], [6.11, 0.83, 8.44]], "In": [[6.72, 8.12, 10.39], [6.66, 8.7, 6.68], [3.28, 3.94, 1.61], [0.91, 0.86, 5.5], [4.1, 4.06, 8.66], [8.78, 3.85, 2.18], [5.46, 5.57, 6.34], [7.91, 0.47, 4.72]], "O": [[3.84, 3.98, 6.12], [9.26, 5.06, 3.83], [4.16, 10.41, 10.73], [1.93, 6.53, 10.62], [8.87, 10.23, 3.14], [0.25, 5.36, 7.66], [4.42, 1.66, 8.91], [10.08, 2.57, 3.17], [0.3, 7.43, 2.36], [6.17, 5.39, 4.43], [9.97, 7.06, 10.1], [1.03, 3.16, 6.52], [7.06, 1.26, 1.58], [7.15, 0.43, 9.89], [8.65, 9.15, 0.3], [2.6, 8.86, 7.82], [7.37, 1.69, 7.43], [5.38, 10.07, 7.75], [5.96, 4.51, 8.04], [9.08, 3.98, 6.67], [1.78, 1.77, 3.87], [4.5, 2.98, 3.25], [6.25, 9.9, 4.86], [3.69, 0.64, 5.45], [10.09, 7.96, 7.44], [7.21, 3.06, 10.2], [1.32, 3.06, 1.47], [1.76, 0.66, 7.39], [0.48, 9.51, 5.55], [6.8, 4.07, 1.99], [3.4, 8.34, 1.54], [4.39, 10.62, 2.61], [8.57, 9.72, 6.26], [7.46, 6.7, 6.38], [2.03, 1.02, 9.91], [4.72, 7.56, 9.93], [4.0, 2.17, 0.71], [5.98, 9.02, 1.37], [7.61, 8.32, 8.59], [3.54, 5.86, 2.23], [9.64, 1.36, 5.72], [8.61, 5.13, 8.92], [7.34, 2.5, 4.31], [4.39, 4.88, 10.7], [9.32, 1.66, 0.34], [9.53, 7.68, 4.78], [1.39, 4.33, 3.74], [1.74, 6.59, 5.03], [4.92, 7.53, 6.74], [3.2, 5.91, 8.0], [10.05, 10.4, 8.8], [3.36, 8.68, 4.55], [0.78, 9.36, 0.0], [10.46, 2.76, 8.67], [7.54, 6.24, 0.29], [2.17, 3.65, 9.26], [9.76, 4.69, 0.54]], "Si": [[7.66, 1.65, 0.1], [10.53, 3.84, 7.38], [3.6, 1.14, 10.28], [0.93, 2.93, 3.08], [4.42, 9.56, 1.37], [8.95, 5.77, 10.34], [9.85, 8.72, 6.01]], "Zn": [[7.61, 10.06, 1.73], [9.07, 0.75, 7.56], [9.92, 8.72, 3.11], [3.0, 7.19, 3.46], [6.28, 4.65, 0.21], [2.14, 4.84, 5.74], [8.0, 6.21, 4.64], [0.26, 6.03, 3.82], [0.04, 3.05, 10.67], [9.11, 3.17, 4.94], [5.25, 1.58, 2.09], [10.05, 10.61, 0.16], [3.59, 2.47, 4.93], [2.07, 8.25, 5.97], [7.61, 3.52, 8.18], [9.04, 6.24, 7.4], [1.55, 5.63, 8.99], [1.35, 9.94, 8.94], [3.61, 10.58, 7.21]]}}, "density": {"method": "The volume that VASP's r²SCAN+rVV10 gave after the learned potential's quench.", "known_error": "It was 4% from the measured density (root mean square) in 45 oxide glasses and dense films.", "g_per_cm3": 5.14}, "thermal_conductivity": {"method": "Calculated by the harmonic theory of Allen and Feldman, in r²SCAN+rVV10 without spin, by our plane-wave PAW DFT code. That relaxed the cell's atoms again at its volume, to 0.003 eV/Å, and found its force constants by perturbation theory, at 500 eV and Γ. They were interpolated to 4×4×4 wavevectors, with the long-ranged forces of the Born charges. A mode's diffusivity sums its couplings to the others by the heat flux, and we gave that sum's delta function a Gaussian's standard deviation of 1.1 meV, which is four spacings of the lower half of the modes. The modes have Bose–Einstein statistics, and the structure is frozen at every temperature. Anharmonicity, the long free paths of sound waves, any electrons' heat and a film's interfaces are left out.", "known_error": "It usually reads low, and it failed its check on films. For about 55 bulk oxide glasses at room temperature, it gave a median 0.8 of the measured value, and 0.65 to 1.1 for eight in ten. About a quarter of those were measured as diffusivities, which we multiplied by our own heat capacities. For 19 oxide and nitride films the median was 0.8 too, but that range was 0.5 to 1.6, and it predicted the changes between one laboratory's films no better than assuming none. In–Zn and In–Ga–Zn oxides read 0.45 to 0.75, and no oxide of Hf or Zr could be checked. Other temperatures are nearly unchecked, and the cold values can be much lower still, as Si₃N₄'s was at 100 K.", "at_300_k_w_per_m_k": 0.658, "along_x_y_and_z_at_300_k_w_per_m_k": [0.662, 0.68, 0.632], "by_temperature_w_per_m_k": {"100 K": 0.399, "150 K": 0.508, "200 K": 0.577, "250 K": 0.625, "300 K": 0.658, "400 K": 0.699, "500 K": 0.722, "600 K": 0.736}}, "dielectric_response": {"method": "Perturbation theory in r²SCAN+rVV10 by our DFT code, on a shifted 2×2×2 mesh, with the ions' part from the harmonic modes at Γ. One soft mode can dominate that part in a cell.", "known_error": "These weren't themselves checked against measurements. In 356 oxide cells both constants were a median 2% above those of a method in VASP, whose static constant erred by about 25% against measured oxides. That one was 1.6 to 1.8 times too high for five of nine films with much La or Zr, and only 0.4 to 0.6 of the four highest measured constants, those of Nb₂O₅, SrTa₂O₆, LaLuO₃ and a bismuth borate.", "electronic_dielectric_constant": 3.58, "static_dielectric_constant": 11.3, "mean_born_charges_e": {"Ga": 2.84, "In": 3.19, "O": -1.94, "Si": 3.14, "Zn": 2.12}}, "run_times": ["r²SCAN+rVV10 relaxation, perturbation theory with a field and Allen–Feldman sums in our DFT code (99 atoms): 596 s on 16 vCPUs (AMD EPYC)."]}